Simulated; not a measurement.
{"formula": "BaPd5Sb3", "space_group": "Cmcm", "property": "orbital make-up of the electronic states", "method": {"name": "r²SCAN, with Löwdin's projections of the states", "program": "our DFT code", "known_error": "In our tests on 61 crystals, our DFT code and VASP agreed within 0.05 eV on a centre and 1 point on a share nine times in ten, but another choice of orbitals often changes a share by 10 to 60% of itself, and typically moves a centre by 0.1 eV, or by 0.3 for an early metal's d and 0.7 for a metal's p."}, "notes": ["Our DFT code projects the states on free atoms' orbitals, made orthogonal by Löwdin's method, and our own script averages over energy, so counts and shares are approximate.", "A shell's centre is the mean energy of the middle 80% of its filled states, over all its element's atoms, and its marks are the means around their 10% and 90% points. Its count includes its share of the bonds, so a formally empty shell has one too.", "Energies are from the Fermi level, and states are counted down to −12 eV, or −17 for Ba 5p, Sb 5s and Sb 5p. A shell may have gaps between its marks, so its centre is a mean and needn't be a level. Weight in a distant band can pull a mark far out, and the centre too.", "Densities of states are of both spins, and are converged to about 5%, except beside narrow peaks and in dips. Those at the Fermi level are averaged over about 0.1 eV, so beside a steep edge they take in its tail.", "The rest of the states lies in shells that aren't named, such as most elements' outer s, or in no orbital, as between the atoms. Most metals' empty p shells aren't projected on, so their neighbours' counts and shares take in part of that weight.", "The empty d shell of Ba is projected on for the shares, and not for the counts.", "The d shell of Ba is wide enough to take in part of the neighbours' states, so its weight at the Fermi level can be too high.", "These states are calculated without spin–orbit coupling, which would split Ba 5p and Sb 5p."], "values": {"filled_shells": {"Ba 5p": {"electrons_per_atom": 6.0, "centre_eV": -13.99, "lower_mark_eV": -14.2, "upper_mark_eV": -13.6}, "Pd 4d": {"electrons_per_atom": 9.4, "centre_eV": -3.2, "lower_mark_eV": -5.0, "upper_mark_eV": -1.6}, "Sb 5s": {"electrons_per_atom": 1.6, "centre_eV": -10.02, "lower_mark_eV": -11.1, "upper_mark_eV": -4.1}, "Sb 5p": {"electrons_per_atom": 3.6, "centre_eV": -3.67, "lower_mark_eV": -5.8, "upper_mark_eV": -0.7}}, "states_at_the_fermi_level_per_eV_per_atom": 0.41, "mean_states_per_eV_per_atom_in_ranges_from_the_fermi_level": {"−1.5 to 0 eV": 0.5, "−0.3 to 0 eV": 0.39, "0 to 0.3 eV": 0.41, "0 to 1.5 eV": 0.39}, "shares_at_the_fermi_level_percent": {"Sb 5p": 39, "Pd 4d": 39, "Ba 5d": 10, "Sb 5s": 3, "the rest": 8}, "states_at_the_fermi_level_per_eV_per_atom_of_its_element": {"Ba 5d": 0.38, "Pd 4d": 0.29, "Sb 5s": 0.04, "Sb 5p": 0.48}}, "structure": {"cell": {"a": 4.226, "b": 13.82, "c": 13.382}, "sites": [["Ba", "4c", 0, 0.1675, 0.25], ["Pd", "4a", 0, 0, 0], ["Pd", "8f", 0, 0.1925, 0.5688], ["Pd", "8f", 0, 0.4558, 0.1455], ["Sb", "4c", 0, 0.8905, 0.25], ["Sb", "8f", 0, 0.378, 0.5383]], "relaxed_in": "r²SCAN", "starting_structure": "a calculated one from the Alexandria database"}, "ground_state": {"method": "r²SCAN", "program": "our DFT code", "energy_above_hull_meV_per_atom": 0, "magnetic_order": "none"}, "notes_on_the_results": {"notes": ["Within 1.5 eV of the Fermi level the density of states, per eV and atom and averaged over about 0.1 eV, is highest (0.65) at the lower end of that range. Within 1.5 eV of the Fermi level it is lowest (0.34) at the upper end of that range."]}, "run_times": {"this_property": ["Our DFT code, r²SCAN single point with density of states, 2 runs (18 atoms, 243 k-points, 1,280-point k-mesh for the density of states): 84 s to 3.4 min each on 16 vCPUs.", "Of these, the runs added for the analysis of the shells (methods run: r²SCAN) used 55 vCPU-minutes.", "Of these, the runs added for the analysis of the Fermi level (methods run: r²SCAN) used 22 vCPU-minutes.", "A calculation may also rest on runs that weren't added for it."]}}